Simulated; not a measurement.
{"formula": "Cs3RbZn2Ge2", "space_group": "Pm", "property": "band gap", "method": {"name": "HSE06, without phonons or spin–orbit coupling, but for the values that name the coupling", "program": "dft", "known_error": "In our tests on 27 semiconductors to which it gave under 1 eV, HSE06 missed the measured gap by 0.2 eV on average."}, "caution": "The crystal's structure or ground state is in some doubt; see the notes after the results.", "values": {"band_gap_eV": 0.84, "gap_type": "direct", "valence_top_at": "Γ", "conduction_bottom_at": "Γ", "least_direct_gap_eV": 0.84, "band_gap_with_spin_orbit_eV": 0.84}, "structure": {"cell": {"a": 6.683, "b": 6.602, "c": 7.341, "beta": 111.3}, "sites": [["Cs", "1a", 0, 0, 0], ["Cs", "1a", 0.3478, 0, 0.6804], ["Cs", "1b", 0.0904, 0.5, 0.3453], ["Rb", "1b", 0.7515, 0.5, 0.6661], ["Zn", "2c", 0.5458, 0.249, 0.1774], ["Ge", "1a", 0.7452, 0, 0.4086], ["Ge", "1b", 0.36, 0.5, 0.9398]], "relaxed_in": "r²SCAN", "starting_structure": "a calculated one from the Open Quantum Materials Database"}, "ground_state": {"method": "r²SCAN", "program": "dft", "energy_above_hull_meV_per_atom": 1, "band_gap_eV": 0.65, "magnetic_order": "none"}, "notes_on_the_results": {"notes": ["Spin–orbit coupling doesn't change the gap in r²SCAN on this structure, and so is taken not to change HSE06's.", "The remaining notes are on the crystal's structure and ground state.", "The crystal's relaxation moved far from the starting structure."]}, "run_times": {"this_property": ["HSE06 single point with band energies (8 atoms, 48 k-points, bands at 3 k-points): 25 s on 16 vCPUs (Intel Xeon).", "r²SCAN+SOC single point with band energies (8 atoms, 48 k-points, with a search for the band edges over many further k-points): 74 s on 16 vCPUs (Intel Xeon).", "Together these used 26 vCPU-minutes.", "Of these, the runs added for a study of the band edges with spin–orbit coupling (methods run: r²SCAN+SOC) used 20 vCPU-minutes.", "A calculation may also rest on runs that weren't added for it."]}}